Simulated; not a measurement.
{"formula": "YPd2Sn", "space_group": "Fm-3m", "property": "dilute substitutional solute", "of": {"solute": "V"}, "method": {"name": "r²SCAN supercell, relaxed in a fixed cell and corrected for its strain", "program": "dft", "known_error": "In pure non-magnetic metals, plain r²SCAN missed 22 measured heats of solution by 0.13 eV on average and up to 0.5, 32 changes of volume by 0.6 Å³ and up to 3.8, with transition metals' the worst, and 18 bindings with a vacancy by 0.07 eV and up to 0.2, and all three heats at saturation were 0.3 to 0.7 eV too high; no compound was checked."}, "notes": ["One atom of V took the place of one of Y or Pd or Sn in a supercell of 48 atoms that repeats every 9.5 Å, and the atoms were relaxed in the fixed cell. Each of three unlike sites was calculated.", "The values leave out spin–orbit coupling.", "The remaining notes are on the crystal's structure and ground state.", "A real form can lie above another if it is made at high pressure or temperature. DFT can also misrank two forms, as r²SCAN puts rutile above anatase, and hcp Co above bcc."], "caution": "The crystal's structure or ground state is in some doubt; see the notes after the results.", "structure": {"cell": {"a": 6.752}, "sites": [["Y", "4a", 0, 0, 0], ["Pd", "8c", 0.25, 0.25, 0.25], ["Sn", "4b", 0.5, 0.5, 0.5]], "relaxed_in": "r²SCAN", "starting_structure": "a measured one from the Crystallography Open Database"}, "values": {"heat_of_solution_from_its_element_eV": null, "heat_of_solution_at_saturation_eV": null, "change_of_volume_Å3_per_solute_atom": null}, "ground_state": {"method": "r²SCAN", "program": "dft", "energy_above_hull_meV_per_atom": 27, "magnetic_order": "none"}, "notes_on_the_results": {"notes": ["With the V on Sn, a check fails. One Pd lies 7.4 Å away, about as far as the supercell reaches, yet its bond to one Pd, which is 7.4 Å from the defect, goes from 3.38 to 3.65 Å. So the distortion may be that of the defect and its copies together, and a lone one's may differ. So the numbers below are only as calculated, and none counts as a value.", "Its heat of solution on Y is 0.26 eV, counted from bcc V (space group Im-3m). That is for the growth of the host that favours the solute most, with a chemical potential, counted from the element at 0 K, of −1.80 eV for Y, in equilibrium with solid Y₃Pd₇Sn₃ (structure by analogy), solid YPdSn from the Materials Project and solid Y₁₃Pd₄₀Sn₃₁ from the Materials Project. The heat would be 0.64 eV on Pd and 1.31 eV on Sn, in the growth that favours each. So those differences needn't be site preferences. The V prefers the site of Y to that of Pd by 0.38 eV where the host is grown poorest in Y or Pd, and the site of Y to that of Pd by 0.32 eV where it is poorest in Sn. At saturation the heat on Y is 0.29 eV, with chemical potentials, counted from the elements at 0 K, of −0.03 eV for V and −1.80 eV for Y, in equilibrium with solid Y₃Pd₇Sn₃ (structure by analogy), solid YPdSn from the Materials Project, solid V₅Pd (structure by analogy) and solid Y₁₃Pd₄₀Sn₃₁ from the Materials Project. That heat depends on how stable solid Y₃Pd₇Sn₃ and solid V₅Pd really are, for which only a predicted structure was used. The higher the heat at saturation, the less dissolves.", "With the V on Y, relaxing moves the nearest atoms: 8 Pd by 0.34 Å inwards; 6 Sn by 0.05 Å outwards on average. The V stays on the site, and as nearest neighbours has 8 Pd at 2.59 Å and 6 Sn at 3.43 Å. By the cell's stress and the host's bulk modulus, each atom of V would shrink the crystal by 8.9 Å³, or 46% of a mean atom's volume. For the fixed cell's strain, 0.02 eV has been taken off its energy there. The V has a moment of 0.94 μB. A real solute's may fluctuate or be screened, which this calculation can't show, and its size and heat depend on it. The cell has a net moment of 0.72 μB, along the solute's.", "On Pd the V would change the volume by +5.6 Å³, has a moment of 2.56 μB, and has 4 Sn at 2.92 to 2.95 Å, 4 Y at 3.02 Å and 6 Pd at 3.15 to 3.20 Å.", "No site between the atoms was calculated. Each cell was relaxed again after the V had been pushed 0.3 Å off its place, so that no symmetry could hold it. That relaxation gained 0.09 eV for the lone V on Sn, but a later run or check failed there, so the results above leave that out. A lower form may still have been missed. Zero-point motion and the entropy of vibrations are left out.", "The remaining notes are on the crystal's structure and ground state.", "The crystal lies 27 meV per atom above another structure of this formula, one built by analogy with a form of YPt₂Sn, in space group P6_3/mmc."]}, "run_times": {"this_property": ["Choice of a supercell: 2 s on 16 vCPUs (AMD EPYC).", "r²SCAN single point (4 atoms, 12×12×12 k-mesh): 5 s on 4 vCPUs (AMD EPYC 9R45).", "r²SCAN single point, 2 runs (4 atoms, 12×12×12 k-mesh): 7 s each on 4 vCPUs (AMD EPYC).", "r²SCAN single point, 8 runs (48 atoms, spin-polarised): from 47 s (18 k-points) to 8.7 min (144 k-points) on 16 vCPUs (AMD EPYC), summing to 31 min.", "r²SCAN relaxation in a fixed cell, 14 runs (48 atoms, 18 k-points): from 19 s (4 steps) to 3.8 min (spin-polarised, 8 steps) on 16 vCPUs, summing to 23 min.", "Together these used 14 vCPU-hours.", "Its runs, timed or not, include those on the perfect crystal, but not any shared ones behind its elements' energies and its competing phases."]}}